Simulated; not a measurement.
{"step": "SiCl2I2* → SiClI2* + Cl*", "face": "hexagonal MoSi₂(10-11)", "about": "Part of a network of reactions for the thermal atomic layer deposition of MoSi2 on itself. The slab was cut from the crystal at rev-vdW-DF2's lattice (a = 4.612, c = 6.600 Å), and is 6.8 Å thick, with its lowest 45% of atoms held and Si outermost. In rev-vdW-DF2 it had the lowest surface energy, by only 0.7%, of 24 endings of 6 low-index faces that aren't polar, each in its smallest cell, at chemical potentials midway between those of the film's equilibria with its two neighbouring solids. In rev-vdW-DF2's tests of this slab with Cl, CO and an adatom, a finer k-mesh than the energies' moved an energy of adsorption by up to 0.02 eV (1.5%), a wider cell (where the site was the same) by 0.02 eV (1.3%), and more held layers by 0.03 eV (2.0%), where the percentages are of those energies' mean size. The solid MoSi2 of a cycle's reactions is the usual form, against which this one's static energy is +0.028 eV an atom in rev-vdW-DF2. The film is taken to be this form of the crystal, though it may grow in another, or be amorphous.", "method": "Plane-wave PAW DFT in our DFT code. rev-vdW-DF2 made the structures and vibrations, from starts that learned potentials proposed, and r²SCAN+rVV10, optB88-vdW and RPBE are single points on those structures. optB88-vdW is close kin to rev-vdW-DF2, so their agreement shows little, and RPBE has no dispersion, so it binds large fragments too weakly. A star marks what is adsorbed. Each fragment is alone in its cell on a clean face, where a film that grows is crowded and rough. Energies are electronic, with no zero-point energy unless they say so. The slab is Mo18Si42, with its lowest 27 atoms held, in a cell of 1.07 nm² by 25 Å, with a dipole correction. Its k-mesh is 2×2 shifted for structures and 3×3 for energies, which are extrapolated from a Gaussian smearing of 0.2 eV. Each energy had a search for lower electronic states. rev-vdW-DF2's also tested for a magnet, and the other methods have spin only where it found one. Wavenumbers are with the slab held still, so by the reduced mass the stretch of a bond to one of its atoms is too low, by up to about half where that atom is much the lighter. Reactants and products are each at their lowest found, and apart, from runs that aren't among those timed here. For a metal complex that any cycle doses, a whole silane, H2, O2, O3 and N2O, that is only among the forms in which it lands from the gas. Free molecules and solids were relaxed in rev-vdW-DF2 too, in cells and meshes of their own, and each method has one cutoff for them and the slab. Atoms count as bonded within 1.22 times the sum of their covalent radii plus 0.1 Å, and hollows of different stacking aren't told apart.", "search": "The learned potential PET-MAD began 18 scans and 40 guesses with the bonds half made, and refined the lowest, which it also tried at 24 other places. Another learned potential climbed from 32 copies of the lowest tops. DFT tried 2 of the lowest paths, and a lower one may exist. Moves between sites and conformers are taken to be faster than the step. One calculator jumped between all these structures, which is the likely cause of any warning on its trajectory's energy.", "known_errors": ["Against 15 barriers of small molecules on Ru, Rh, Ir and NiAl, derived from measurements (three are those of functionals that match molecular beams, one of them RPBE), the mean absolute error was 0.41 eV (46% of the mean size) in rev-vdW-DF2, 0.50 (55%) in r²SCAN+rVV10, 0.35 (39%) in optB88-vdW and 0.16 (18%) in RPBE. On average rev-vdW-DF2 put the 7 from the gas 0.56 eV (77%) too low, the 5 splittings on the surface 0.29 eV (31%) too low and the 3 recombinations 0.28 eV (22%) too high. In rev-vdW-DF2, 29 differences between them of over 0.2 eV (0.87 on average) were 58% off, and 86% had the right sign. So rev-vdW-DF2 missed our pass mark (0.2 eV and 25%, with differences under 50% off and 85% right in sign). RPBE met it. Trends between faces are barely tested. No measured case had a halogen, a precursor or a large ligand, or was on Mo or a silicide.", "A random 162 steps were searched again on PET-MAD alone, about three times as hard and from another seed. In rev-vdW-DF2 its top was over 0.1 eV lower (about 14% of a typical barrier) in 24, and that much higher in 11. Only 10 of the lower ones were converged saddles that lead to the products, and those were at most 0.5 eV lower.", "As a test of the program alone, VASP made r²SCAN+rVV10 single points on the same structures for 1099 steps of smaller fragments without spin. Its barriers differed from our DFT code's by a mean 0.004 eV (0.6% of their mean size), and by at most 0.03."], "outcome": "The top is a saddle that was converged on DFT's forces, with a negative curvature along its mode. DFT relaxations from its two sides gave the structures before and after it. Those could stop at 0.05 eV/Å, so either may be a shelf and no true minimum. The Cl–Si distance is already 2.74 Å in the minimum before this saddle, which is past what counts as a bond. ", "top_above_the_reactants_eV": {"r²SCAN+rVV10": 0.52, "optB88-vdW": 0.5, "RPBE": 0.84}, "top_above_the_free_molecule_eV": {"r²SCAN+rVV10": -0.13, "optB88-vdW": -0.26, "RPBE": 1.13, "signs": "differ, but only by RPBE's"}, "reaction_energy_eV": {"rev-vdW-DF2": -1.18, "r²SCAN+rVV10": -1.33, "optB88-vdW": -1.1, "RPBE": -0.5, "range": "0.83 eV, 81% of their mean size (0.23 eV without RPBE)", "signs": "agree"}, "rates": {"about": "By transition-state theory, at kT/h over the highest in free energy of the top and the two sides, with no tunnelling, diffusion or count of equivalent paths. Where two fragments meet, a constant is per site, and is to be multiplied by both coverages. The adsorbate's atoms vibrate harmonically on a rigid slab, with imaginary modes and those under 50 cm⁻¹ raised to that, which understates the entropy of what is loosely bound.", "°C": [200, 300, 400], "forward": {"rev-vdW-DF2_zero_point_change_to_the_top_eV": -0.05, "rev-vdW-DF2_prefactor_over_the_top_at_300_°C_per_s": "1.0e+13", "log10_rate_constant_per_s": {"rev-vdW-DF2": [9.5, 10.2, 10.6], "r²SCAN+rVV10": [7.9, 8.8, 9.5], "optB88-vdW": [8.1, 9.0, 9.6], "RPBE": [4.5, 6.1, 7.1], "range": [5.0, 4.1, 3.5], "range_without_RPBE": [1.6, 1.4, 1.1]}}, "backward": {"rev-vdW-DF2_zero_point_change_to_the_top_eV": -0.03, "rev-vdW-DF2_prefactor_over_the_top_at_300_°C_per_s": "3.3e+13", "log10_rate_constant_per_s": {"rev-vdW-DF2": [-2.7, 0.2, 2.2], "r²SCAN+rVV10": [-6.0, -2.5, -0.1], "optB88-vdW": [-3.3, -0.3, 1.8], "RPBE": [-0.4, 2.0, 3.8], "range": [5.6, 4.5, 3.9], "range_without_RPBE": [3.3, 2.7, 2.3]}}, "from_the_gas": {"about": "Of an ideal gas that is trapped at every collision, and then either leaves or takes this step, on 15 sites a nm².", "collisions_per_site_and_s_at_10_Pa": [4300.0, 3900.0, 3600.0], "log10_chance_per_collision": {"rev-vdW-DF2": [-1.6, -1.9, -2.1], "r²SCAN+rVV10": [-3.2, -3.2, -3.2], "optB88-vdW": [-1.7, -2.0, -2.2], "RPBE": [-16.5, -14.2, -12.6], "range": [14.9, 12.3, 10.5], "range_without_RPBE": [1.6, 1.3, 1.1]}}}, "in_rev-vdW-DF2": {"apart": {"SiCl2I2*": "no bond to the slab", "Cl*": "Cl to 1 Mo and 1 Si", "SiClI2*": "Si to 1 Si; I to 1 Mo and 1 Si"}, "along_the_path": {"before": {"eV_against_the_top_on_the_structures_mesh": -0.1, "parting_Cl1–Si2_Å": 2.74, "bonded": "Cl to 1 Si; I to 1 Si (×2)"}, "top": {"eV_against_the_top_on_the_structures_mesh": 0.0, "parting_Cl1–Si2_Å": 3.07, "bonded": "Cl to 1 Si; Si to 1 Si; I to 1 Si (×2)"}, "after": {"eV_against_the_top_on_the_structures_mesh": -0.98, "parting_Cl1–Si2_Å": 4.35, "bonded": "Cl to 1 Si; Si to 1 Si"}}, "at_the_top": {"bonds_to_the_slab_Å": {"Cl1–Si(s)": [2.12], "Si2–Si(s)": [2.69], "I4–Si(s)": [2.9], "I5–Si(s)": [2.84]}, "own_bonds_Å": {"Si2–Cl3": 2.11, "Si2–I4": 2.66, "Si2–I5": 2.72}, "bader_charge_e": -0.94, "bader_charges_e": {"Cl1": -0.72, "Si2": 1.09, "Cl3": -0.7, "I4": -0.31, "I5": -0.3}, "work_function_eV": {"clean": 5.07, "with_it": 5.05}, "largest_move_of_a_slab_atom_Å": 0.46, "wavenumbers_cm-1": "46i 25 28 46 48 57 66 85 90 97 118 189 237 299 456", "structure_Å": "Cl1 0.00 0.00 1.90; Si2 -2.16 -2.16 2.20; Cl3 -1.35 -2.26 4.15; I4 -3.97 -0.23 2.35; I5 -3.86 -4.29 2.31; Si(s) -0.18 0.62 -0.12; Si(s) -3.30 -2.93 -0.12; Si(s) -4.29 -0.59 -0.51"}}, "notes": ["SiCl2I2* is taken as it lands from the gas, with no full bond from its Si to the slab. A form with one may be much lower, and may be the one in which it lands on another face.", "In RPBE the reactant lies above the free molecule at this structure, so that method's rates here mean little."], "doubts": ["Some of these results are doubtful; see the notes after them."], "notes_on_the_results": {"doubts": ["SiClI2* moves an atom of the slab by 1.09 Å, so it doesn't simply lie on the face as that was cut."]}, "run_times": ["a search for a fragment's poses with the learned potential PET-MAD (65 atoms): 532 s on 16 vCPUs (Intel Xeon).", "a search for a step's saddles with the learned potential PET-MAD (65 atoms): 1,172 s on 16 vCPUs (AMD EPYC).", "rev-vdW-DF2 search for a saddle and its ends in our DFT code, with the learned potential PET-MAD choosing the steps, 3 runs (65 atoms): 446 to 1,646 s each on 16 vCPUs (AMD EPYC, Intel Xeon).", "rev-vdW-DF2 relaxation of a slab in our DFT code (60 atoms): 35 s on 16 vCPUs (Intel Xeon).", "rev-vdW-DF2 single point on a slab in our DFT code, with a search for lower electronic states, 3 runs (60 to 65 atoms): 21 to 397 s each on 16 vCPUs (AMD EPYC, Intel Xeon).", "r²SCAN+rVV10 single point on a slab in our DFT code, with a search for lower electronic states, 2 runs (60 to 65 atoms): 94 to 152 s each on 16 vCPUs (Intel Xeon).", "optB88-vdW single point on a slab in our DFT code, with a search for lower electronic states, 2 runs (60 to 65 atoms): 38 to 40 s each on 16 vCPUs (Intel Xeon).", "RPBE single point on a slab in our DFT code, with a search for lower electronic states, 2 runs (60 to 65 atoms): 25 to 33 s each on 16 vCPUs (AMD EPYC, Intel Xeon).", "searches for saddles and their ends with a learned potential, and not DFT (65 atoms): 36 s on one shared H100.", "rev-vdW-DF2 force constants of an adsorbate by finite differences in our DFT code (65 atoms): 327 s on 16 vCPUs (Intel Xeon)."]}